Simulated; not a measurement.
{"formula": "V5Ge3", "space_group": "P6_3/mcm", "property": "plasma frequency and Fermi velocity", "method": {"name": "r²SCAN", "program": "The DFT code and BoltzTraP2 26.3.1", "known_error": "In our tests on 28 metals, its plasma frequencies missed the measured ones by 13% in the median and were mostly too high, most of all in the magnets Fe and FeSn, at 1.7 and 2.6 times the measured."}, "notes": ["BoltzTraP2 interpolated the bands from 718 irreducible k-points. The sums over the Fermi surface are at 300 K, without spin–orbit coupling, averaged over magnetic domains. The plasma frequency is Drude's, unscreened. All electrons are taken to have one mean free path λ, which isn't calculated. Correlations that make electrons heavier are left out.", "These are the figures of the magnetic order that is given, and can change much with that order.", "The remaining notes are on the crystal's structure and ground state.", "A real form can lie above another if it is made at high pressure or temperature. DFT can also misrank two forms, as r²SCAN puts rutile above anatase, and hcp Co above bcc.", "r²SCAN can give a metal moments that are too large, or that the real one lacks, and can choose the wrong order."], "caution": "The crystal's structure or ground state is in some doubt; see the notes after the results.", "structure": {"cell": {"a": 7.296, "c": 4.972}, "sites": [["V", "4d", "1/3", "2/3", 0], ["V", "6g", 0.2503, 0, 0.25], ["Ge", "6g", 0.6103, 0, 0.25]], "relaxed_in": "r²SCAN", "starting_structure": "a calculated one from the Materials Project"}, "values": {"plasma_frequency_eV": 1.52, "rms_fermi_velocity_1e5_m_per_s": 1.33, "resistivity_times_mean_free_path_1e-16_ohm_m2": 31.7, "lowest_plasma_frequency_eV": 1.47, "highest_plasma_frequency_eV": 1.61, "resistivity_times_mean_free_path_along_best_axis_1e-16_ohm_m2": 28.8, "resistivity_times_mean_free_path_along_worst_axis_1e-16_ohm_m2": 33.3, "spin_polarisation_of_current_percent": 21}, "ground_state": {"method": "r²SCAN", "program": "dft", "energy_above_hull_meV_per_atom": 39, "magnetic_order": "ferrimagnetic"}, "notes_on_the_results": {"notes": ["The plasma frequency is 1.47 eV in the ab plane and 1.61 along c, with a root mean square of 1.52.", "The resistivity times λ is 33.3 × 10⁻¹⁶ Ω m² in the ab plane and 28.8 along c, with a harmonic mean of 31.7.", "The mean plasma frequency is 1.18 eV for the majority spin and 0.95 eV for the minority spin, which add in squares. In these sums the two spins have 0.43 and 0.29 states per eV and atom, with root-mean-square velocities of 1.34 and 1.30 × 10⁵ m/s. With one relaxation time, the current's spin polarisation is 21%, in favour of the majority spin.", "The remaining notes are on the crystal's structure and ground state.", "The crystal lies 39 meV per atom above another structure of this formula, one from the Materials Project in space group I4/mcm.", "A non-collinear magnetic order, of which none was calculated, is likely to be lower.", "In its magnetic order, a distortion strains the crystal by up to 0.6% and shifts atoms by up to 0.03 Å, which is averaged out in the structure that is given."]}, "run_times": {"this_property": ["r²SCAN single point with band energies, 6 runs (16 atoms, 480 k-points, spin-polarised): from 2.1 min to 3.4 min (both of those: bands at 359 k-points) on 16 vCPUs (AMD EPYC), summing to 15 min.", "BoltzTraP2, band interpolation and Boltzmann transport, 3 runs (16 atoms): from 5 s (16 bands, 100 irreducible k-points) to 7 s (16 bands, 718 irreducible k-points) on 4 vCPUs (Intel Xeon), summing to 18 s.", "Together these used 3.9 vCPU-hours."]}}